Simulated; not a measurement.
{"formula": "Pt(SO4)2", "space_group": "C2/m", "property": "lattice thermal conductivity", "of": {"temperature_K": 300}, "method": {"name": "the phonons' Boltzmann equation with three-phonon, four-phonon and isotope scattering, and wave-like tunnelling between branches, on forces from r²SCAN+rVV10", "program": "The DFT code, and phono3py 4.13, with our own scripts for the force constants, the four-phonon rates and the isotopes' scattering", "known_error": "In our test of r²SCAN+rVV10 near 300 K on 14 crystals of layers or chains, and none of molecules, it was typically a factor of 1.4 from the measured value, and mostly too high. Our first tests had four-phonon rates from the quartic constants alone. With this record's method, on r²SCAN's or r²SCAN+rVV10's forces from the DFT code, 68 crystals' conductivities near 300 K lay a median of 12% above their measured values, and missed them by a factor of 1.3 on average. Most of those have no molecular ion."}, "notes": ["The crystal is taken as perfectly ordered, and any mixing of its elements on one kind of site, as in a solid solution, would usually lower the conductivity, and greatly if their masses differ widely.", "The conductivity is a mean over directions, for the perfect lattice as it is at 0 K, whether or not that survives to this temperature.", "The force constants were fitted to the forces in 128 randomly displaced supercells, with Born charges found by perturbation theory with r²SCAN.", "Across weak bonds the value is the least sure: in three layered crystals, other random supercells moved it by 11 to 24%, and the ratio of the best direction to the worst by up to 37%.", "The strongest bonds set the cubic forces' share, which says little of a loosely held atom.", "The carriers' medians are weighted by the heat that each mode carries, and that of the free path needn't be the product of the other two. These medians follow whichever modes still carry the heat, so more scattering can raise them.", "The carriers' speed along a direction is only its part that way, and the figures that name no direction are of the mean.", "Branches are counted from the lowest at each wavevector.", "The phonons' mesh has 770 wavevectors, and a listed mode's share of the heat is that of all its equivalent wavevectors together. The modes nearest Γ also stand for the longer waves that the mesh misses, so their shares, and those of the lowest frequencies, depend on the mesh.", "Tunnelling between branches is in the conductivity, and is left out of the shares of the heat and of the medians.", "An element's sites are numbered in the order in which the structure lists them.", "Wavevectors q are in the reciprocal axes of the conventional cell.", "The values leave out spin–orbit coupling.", "The remaining notes are on the crystal's structure and ground state.", "In our tests on compounds of Rh, Ir, Pd, Pt or Au with oxygen or a halogen, the gap in r²SCAN+rVV10 was typically 30 to 50% narrower than HSE06's, which may itself be too wide."], "caution": "The crystal's structure or ground state is in some doubt; see the notes after the results.", "structure": {"cell": {"a": 9.608, "b": 6.564, "c": 4.546, "beta": 100.89}, "sites": [["Pt", "2a", 0, 0, 0], ["S", "4i", 0.1972, 0, 0.6567], ["O", "4i", 0.1746, 0, 0.3194], ["O", "4i", 0.3455, 0, 0.7639], ["O", "8j", 0.115, 0.1759, 0.765]], "relaxed_in": "r²SCAN+rVV10", "starting_structure": "a calculated one from the Alexandria database"}, "values": {"conductivity_W_per_m_K": 6.0, "conductivity_by_axis_W_per_m_K": {"a": 2.1, "b": 0.68, "c": 16}, "principal_conductivities_W_per_m_K": [0.68, 1.4, 16], "isotopically_pure_conductivity_W_per_m_K": 6.0, "conductivity_in_100_nm_grains_W_per_m_K": 4.7, "conductivity_by_axis_within_one_100_nm_grain_W_per_m_K": {"a": 1.6, "b": 0.56, "c": 12}, "frequency_below_which_heat_is_carried_in_100_nm_grains_cm-1": {"50%": 73, "90%": 316}, "percent_of_heat_by_the_lowest_three_branches_in_100_nm_grains": 57, "lattice_thermal_diffusivity_mm2_per_s": 2.9, "isochoric_heat_capacity_MJ_per_m3_K": 2.03, "heat_carriers": {"median_free_path_nm": 19, "median_speed_km_per_s": 2.6, "median_lifetime_ps": 6.0, "percent_of_heat_capacity_that_carries_half_the_heat": 3.5}, "heat_carriers_along_the_best_direction": {"median_speed_km_per_s": 2.7, "median_lifetime_ps": 5.9, "percent_of_heat_capacity_that_carries_half_the_heat": 3.0}, "heat_carriers_along_the_worst_direction": {"median_speed_km_per_s": 0.99, "median_lifetime_ps": 7.2, "percent_of_heat_capacity_that_carries_half_the_heat": 0.71}, "frequency_below_which_heat_is_carried_cm-1": {"50%": 70, "90%": 248}, "percent_of_heat_by_frequency_cm-1": {"0 to 50": 38, "50 to 100": 28, "100 to 150": 14, "150 to 200": 5, "200 to 250": 6, "250 to 300": 1, "300 to 350": 4, "over 350": 5}, "percent_of_heat_by_branch": {"1": 15, "2": 16, "3": 32, "4": 10, "5": 5, "6": 3, "7 to 33": 18}, "modes_that_carry_the_most_heat": [{"branch": 3, "at": "q = (0, 0, 1/11)", "equivalent_wavevectors": 2, "frequency_cm-1": 36, "speed_km_per_s": 5.3, "lifetime_ps": 43, "percent_of_heat": 3.3}, {"branch": 3, "at": "q = (0, 1/7, 1/11)", "equivalent_wavevectors": 4, "frequency_cm-1": 38, "speed_km_per_s": 4.9, "lifetime_ps": 22, "percent_of_heat": 2.7}, {"branch": 3, "at": "q = (1/5, 0, −1/11)", "equivalent_wavevectors": 2, "frequency_cm-1": 37, "speed_km_per_s": 4.9, "lifetime_ps": 35, "percent_of_heat": 2.3}, {"branch": 3, "at": "q = (1/5, 1/7, −1/11)", "equivalent_wavevectors": 4, "frequency_cm-1": 40, "speed_km_per_s": 4.4, "lifetime_ps": 18, "percent_of_heat": 1.7}, {"branch": 3, "at": "q = (1/5, 1/7, −2/11)", "equivalent_wavevectors": 4, "frequency_cm-1": 71, "speed_km_per_s": 4.9, "lifetime_ps": 13, "percent_of_heat": 1.2}, {"branch": 3, "at": "q = (0, 1/7, 2/11)", "equivalent_wavevectors": 4, "frequency_cm-1": 72, "speed_km_per_s": 4.9, "lifetime_ps": 11, "percent_of_heat": 1.1}, {"branch": 3, "at": "q = (1/5, 1/7, 1/11)", "equivalent_wavevectors": 4, "frequency_cm-1": 43, "speed_km_per_s": 4.5, "lifetime_ps": 11, "percent_of_heat": 0.9}, {"branch": 3, "at": "q = (1/5, 0, −2/11)", "equivalent_wavevectors": 2, "frequency_cm-1": 70, "speed_km_per_s": 5.1, "lifetime_ps": 16, "percent_of_heat": 0.8}], "heat_capacity_weighted_anharmonic_linewidth_percent_of_frequency": 1.3, "cubic_forces_at_classical_thermal_displacements_percent_of_harmonic": 13, "four_phonon_percent_of_heat_carrying_phonons_scattering": 7, "tunnelling_percent_of_conductivity": 2}, "ground_state": {"method": "r²SCAN+rVV10", "program": "dft", "energy_above_hull_meV_per_atom": 0, "magnetic_order": "none"}, "notes_on_the_results": {"notes": ["The isotopes' scattering is by Tamura's formula, with each atom's density of modes from our own sum over 30,303 wavevectors, in place of phono3py's widths.", "The four-phonon rates are our own sum of the golden rule. Beside the quartic constants, their amplitude has the cubic ones in second order, which cancel much of the quartic term where stiff bonds swing.", "Resonances, which the three-phonon rates already count, are subtracted from the four-phonon ones, and a rate that then falls below zero is set to zero.", "The direction of the lowest principal value lies along b.", "The conductivity would be 10% higher without four-phonon scattering, and 19% lower in the relaxation-time approximation.", "Our own correction for the longest sound waves, which phono3py's mesh samples poorly, gives 7% of the conductivity.", "The grains' walls are taken to scatter every phonon. The conductivity in grains includes 0.15 W/(m K) of tunnelling, which was calculated again with the walls' scattering added to the modes' widths. The values by axis within one grain include tunnelling.", "By the fitted force constants, the lowest optical mode at Γ is 87 cm⁻¹, moving the atoms mostly along b, with 75% of its kinetic energy on O (46% on O2 and 23% on O3) and 25% on S; and the lowest mode of the waves that double the cell, at q = (1/2, 1/2, 0), is 19 cm⁻¹, with 52% of its kinetic energy on Pt, 32% on O (16% on O3) and 16% on S. Under 40 cm⁻¹ the fit can be off by tens of cm⁻¹, and can hide a weak instability. A mode can be low because its atoms are heavy, so these shares needn't show which atom is held most loosely.", "A separate calculation of its harmonic spectrum, by frozen waves, found no imaginary mode at its own wavevectors.", "The remaining notes are on the crystal's structure and ground state.", "Learned potentials relaxed some other structures of this formula and put them higher, and DFT didn't calculate them, so one may still be lower."]}, "run_times": {"this_property": ["Drawing of randomly displaced supercells: 2 s on 4 vCPUs (AMD EPYC).", "r²SCAN+rVV10 single point, 42 runs: from 9 s (33 atoms, 6 k-points) to 19 s (55 atoms, 4 k-points) on 4 vCPUs (AMD EPYC), summing to 10 min.", "r²SCAN+rVV10 single point, 90 runs: from 6 s (44 atoms, 2×2×2 k-mesh) to 15 s (55 atoms, 12 k-points) on 16 vCPUs, summing to 14 min.", "r²SCAN DFPT permittivity and Born charges with their ground state (11 atoms, 105 k-points, further k-points of its own for the field's response): 12 s on 16 vCPUs (AMD EPYC).", "phono3py and our own script, phonon Boltzmann transport with three-phonon scattering and randomly sampled four-phonon processes, after a fit of force constants to given forces (11 atoms, 770 three-phonon q-points): 17 min on 16 vCPUs (AMD EPYC).", "Together these used 8.9 vCPU-hours."]}}